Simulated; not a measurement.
{"formula": "Y6Co2Zn", "space_group": "Immm", "property": "surface energy and work function", "of": {"face": "(0 1 1)", "termination": "half a plane of Zn, with Y at 0.49 Å beneath it as cut"}, "method": {"name": "r²SCAN on a slab", "program": "dft", "known_error": "In our r²SCAN tests on four faces of Fe and Ni, work functions were 0.25 to 1.0 eV too low, and Fe's mean surface energy matched measurement; other magnets' are untested."}, "notes": ["The slab was started in the crystal's magnetic order, and no other was tried at the face.", "The surface stress is rough: in our test on one face of a metal, it went from 0.8 to 1.9 N/m with the mesh and the thickness.", "The moments are sizes, for each element's outermost atoms, however deep those lie. Each is within a sphere whose radius is about 0.4 of its atom's shortest bond, so a change in that bond at the face changes the value by that alone.", "The cut leaves half of one plane on each side, and a face that ends in a whole plane can have very different values.", "The cut breaks 21.6 Y–Y (3.47 to 3.62 Å), 9.3 Y–Co (2.84 to 3.29 Å), 9.3 Y–Zn (3.32 to 3.66 Å) and 1.5 Co–Co (2.27 Å) bonds per nm², for the two new faces together.", "The slab is bare and stoichiometric. A learned potential (PET-OMat) chose its cut and starting positions, from which r²SCAN relaxed it. A reconstruction may have been missed, and no other thickness was tried.", "The remaining notes are on the crystal's structure and ground state.", "r²SCAN puts the magnetic metals Cr, Fe and Co too low in energy beside many of their compounds, so one that has been made can seem unstable, most of all where that element is among its competing phases.", "r²SCAN can give a metal moments that are too large, or that the real one lacks, and can choose the wrong order."], "caution": "The crystal's structure or ground state is in some doubt; see the notes after the results.", "structure": {"cell": {"a": 9.391, "b": 9.601, "c": 9.925}, "sites": [["Y", "8l", 0, 0.2986, 0.2279], ["Y", "8m", 0.2019, 0, 0.1802], ["Y", "8n", 0.285, 0.3177, 0], ["Co", "4g", 0, 0.1184, 0], ["Co", "4i", 0, 0, 0.3911], ["Zn", "2b", 0, 0.5, 0.5], ["Zn", "2d", 0.5, 0, 0.5]], "relaxed_in": "r²SCAN", "starting_structure": "a calculated one from the Open Quantum Materials Database", "slab": {"atoms": 72, "thickness_A": 13.8, "surface_cell": {"a": 9.39, "b": 13.81, "gamma": 90.0}}}, "values": {"surface_energy_J_per_m2": 1.11, "work_function_eV": 3.05, "tensile_surface_stress_averaged_over_directions_N_per_m": 0.9, "outer_atoms_move_out_from_slab_middle_A": {"Zn": -0.59}, "moment_within_spheres_of_topmost_atoms_μB": {"Co": {"least": 0.44, "greatest": 0.93}}, "their_moment_within_spheres_in_the_crystal_μB": {"Co": 1.13}}, "ground_state": {"method": "r²SCAN", "program": "dft", "energy_above_hull_meV_per_atom": 20, "magnetic_order": "antiferromagnetic", "kind_of_order_is_decided_in_this_method": false}, "notes_on_the_results": {"notes": ["Another cut of this face gives 1.11 J/m², as the mean of its two sides.", "The remaining notes are on the crystal's structure and ground state.", "The magnetic order is undecided, since the lowest states are too close to rank with confidence."]}, "run_times": {"this_property": ["The learned potential PET-OMat, first guess at the structure, which DFT may not use (36 atoms): 8 s on 4 vCPUs (Intel Xeon).", "The learned potential PET-OMat, screening and relaxations of candidate slabs, 4 runs: from 79 s (at most 96 atoms, 1 face) to 5.8 min (at most 112 atoms, 3 faces) on 16 vCPUs (AMD EPYC), summing to 12 min.", "r²SCAN relaxation in a fixed cell, 6 runs (72 atoms, spin-polarised, cell with vacuum): from 16 min (12 k-points, 7 steps) to 21 min (12 k-points, 6 steps) on 16 vCPUs (AMD EPYC), summing to 1.8 h.", "r²SCAN single point, 8 runs (spin-polarised): from 2.7 min (36 atoms, 240 k-points) to 17 min (72 atoms, 24 k-points, cell with vacuum) on 16 vCPUs (AMD EPYC), summing to 81 min.", "Together these used 54 vCPU-hours.", "These runs were for 5 cuts of its faces together."]}}